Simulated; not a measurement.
{"formula": "K2Tl3PuO6", "space_group": "C2/m", "property": "refractive index and optical absorption", "method": {"name": "r²SCAN by independent particles, moved to HSE06's gap, without excitons, local fields, phonons or spin–orbit coupling", "program": "dft", "known_error": "We have no test on magnets, and in our tests on 54 other crystals with direct gaps over 1.2 eV, it missed the refractive index measured below the gap by 3% on average."}, "notes": ["In a magnet one shift for all transitions is crude, and those within an ion's own shell, which colour many such crystals, are missing. With Tl and Pu, spin–orbit coupling could lower the edge by anything from almost nothing to about 1.2 eV, and no value from this spectrum is corrected for that. If p, d or f levels of Tl and Pu form a band edge, spin–orbit coupling mixes them, which can brighten a weak or forbidden transition, though not one that parity forbids, and can shrink the spread between polarisations. r²SCAN misplaces the f levels of Pu, so the transitions from or to them are unreliable.", "Spin–orbit coupling, which is left out, splits a partly filled f shell, and may change the gap and this spectrum markedly.", "The onsets share the error of HSE06's gap. We have no test on such magnets, and in our tests on four magnetic dioxides of actinides HSE06 missed the measured gap by 0.3 eV on average.", "The remaining notes are on the crystal's structure and ground state.", "A partly filled 5f shell has several states in r²SCAN, and a calculation can end in one that is up to 0.1 eV per atom above the lowest, with another gap and another ranking of the magnetic orders.", "r²SCAN puts the filled 5f levels of plutonium too high and the empty ones too low, so the real gap may be much wider than r²SCAN's, as it was by 1.5 to 2 eV in our tests of three dioxides.", "With spin–orbit coupling a gap in r²SCAN is usually too narrow, so it needn't be nearer the real one than the gap without.", "r²SCAN can choose the wrong magnetic order, or give one to a crystal that really has none."], "caution": "The crystal's structure or ground state is in some doubt; see the notes after the results.", "values": {"refractive_index_at_long_wavelengths": 2.3, "electronic_permittivity": 5.27, "refractive_index_at_589_nm": 2.48, "refractive_index_at_589_nm_by_polarisation": {"nearly perpendicular to the bc plane": 2.44, "along b": 2.47, "at 8° from c": 2.53}, "birefringence_at_long_wavelengths": 0.071, "birefringence_at_589_nm": 0.093, "abbe_number": null, "onset_of_direct_absorption_at_1_per_μm_eV": 2.52, "onset_above_band_gap_eV": 0.39, "onset_of_direct_absorption_at_10_per_μm_eV": 2.99, "direct_absorption_at_589_nm_per_μm": 0, "efficiency_of_an_ideal_solar_cell_0.5_μm_thick_by_direct_absorption_percent": 11.8}, "structure": {"cell": {"a": 6.555, "b": 11.425, "c": 6.377, "beta": 107.67}, "sites": [["K", "4g", 0, 0.1683, 0], ["Tl", "2c", 0, 0, 0.5], ["Tl", "4h", 0, 0.3429, 0.5], ["Pu", "2b", 0, 0.5, 0], ["O", "4i", 0.3203, 0, 0.2356], ["O", "8j", 0.1869, 0.3796, 0.1723]], "relaxed_in": "r²SCAN", "starting_structure": "a calculated one from the Alexandria database"}, "ground_state": {"method": "r²SCAN", "program": "dft", "energy_above_hull_meV_per_atom": 17, "magnetic_order": "antiferromagnetic"}, "notes_on_the_results": {"notes": ["Every transition is moved up by 0.73 eV, which makes the least direct gap 2.13 eV, as in HSE06. That is also its band gap.", "The transition across r²SCAN's least direct gap is forbidden or nearly so: its Kane energy 2|p|²/m is under 0.01 eV. The first transition at that point whose mean Kane energy is 1 eV or more lies 2.27 eV higher.", "Direct absorption that is under 1 per μm, but can still matter in a thick piece, begins at the least direct gap of 2.13 eV.", "Some polarisation reaches 1 per μm at 2.45 eV, and at 2.58 eV all of them do, a spread of 0.13 eV. The first polarisation lies nearly perpendicular to the ab plane and the last at 4° from a, 78° apart.", "Up to 9 eV, the mean ε₂, smoothed by 0.1 eV, has 5 peaks, of which the lowest in energy and the most prominent are 5.5 at 4.4 eV, 5.7 at 5.1 eV, 5.4 at 6.0 eV and 5.6 at 7.0 eV.", "The mean index rises by 0.2114 from 656 to 486 nm, for an Abbe number of 7.0, which doesn't count, since the crystal absorbs at or near those wavelengths.", "Sunlight (AM1.5G) offers 11.9 mA/cm² above the band gap of 2.13 eV, of which a film 500 nm thick on a mirror, with no reflection at its front, absorbs 7.0. With only the radiative loss of a perfect absorber with that gap, a film's efficiency would be 11.8%.", "The remaining notes are on the crystal's structure and ground state.", "The ground state's moments on plutonium are the spins alone, without the orbital moments that spin–orbit coupling brings. The real moments on plutonium, and their order, may be quite different, or they may vanish."]}, "run_times": {"this_property": ["HSE06 single point with band energies (24 atoms, 24 k-points, bands at 3 k-points, spin-polarised): 25 min on 16 vCPUs (Intel Xeon).", "HSE06 single point with band energies (24 atoms, 24 k-points, bands at 3 k-points, spin-polarised): 6.7 min on 32 vCPUs (Intel Xeon).", "PBEsol+U single point, 2 runs (24 atoms, 9 k-points, spin-polarised): 18 to 20 s each on 4 vCPUs (Intel Xeon).", "PBEsol+U search for the lowest filling of the orbitals (24 atoms, 9 k-points, spin-polarised, light settings): 24 s on 4 vCPUs (Intel Xeon).", "r²SCAN single point with independent-particle optics, 2 runs (24 atoms, 96 k-points, spin-polarised): 58 s (1 k-point for the optics, 58 empty bands) and 61 min (113 empty bands, k·p interpolation between the k-points) on 16 vCPUs (Intel Xeon).", "Together these used 27 vCPU-hours."]}}